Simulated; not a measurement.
{"formula": "PdF3", "space_group": "P321", "property": "quasiparticle band gap", "method": {"name": "G₀W₀ from HSE06, without phonons or spin–orbit coupling", "program": "VASP 6.6.1", "known_error": "We have no test on such magnets, and in our tests on 15 magnetic insulators of 3d metals, G₀W₀ from HSE06 was within 0.45 eV of the measured gap, mostly an optical one, in five of divalent manganese, and 0.8 to 1.8 eV too wide in the others, but in one more, which r²SCAN leaves nearly without a gap, it was 1.1 eV too narrow."}, "notes": ["The remaining notes are on the crystal's structure and ground state.", "A real form can lie above another if it is made at high pressure or temperature. DFT can also misrank two forms, as r²SCAN puts rutile above anatase, and hcp Co above bcc.", "Without a U, r²SCAN can turn an insulating oxide or halide with moments into a metal.", "r²SCAN can give a metal moments that are too large, or that the real one lacks, and can choose the wrong order."], "caution": "The crystal's structure or ground state is in some doubt; see the notes after the results.", "structure": {"cell": {"a": 5.213, "c": 7.256}, "sites": [["Pd", "1a", 0, 0, 0], ["Pd", "2d", "1/3", "2/3", 0.3424], ["F", "3f", 0.6252, 0, 0.5], ["F", "6g", 0.0641, 0.3406, 0.1847]], "relaxed_in": "r²SCAN", "starting_structure": "a calculated one from the Materials Project"}, "values": {"band_gap_eV": null}, "ground_state": {"method": "r²SCAN", "program": "our DFT code", "energy_above_hull_meV_per_atom": 69, "band_gap_eV": 0.0, "magnetic_order": "ferrimagnetic"}, "notes_on_the_results": {"notes": ["G₀W₀ gives no result, since VASP's run in HSE06 ended with no gap, and so would screen the crystal as a metal.", "The remaining notes are on the crystal's structure and ground state.", "The crystal lies 69 meV per atom above another structure of this formula, one from our own calculations in space group R-3.", "The Pd ions lie on a symmetry axis and, by a rough count from the net moment, may have their d level partly filled. Uniform strains that split it led to no clearly lower state, but no run started from a Jahn–Teller distortion that alternates from ion to ion. So r²SCAN could have missed a gap that needs such a distortion, or an order of the orbitals or charges."]}, "run_times": {"this_property": ["Our DFT code, HSE06 single point with band energies, 5 runs (12 atoms, 100 k-points, spin-polarised): from 3.1 min (bands at 6 k-points) to 14 min (bands at 21 k-points) on 16 vCPUs (AMD EPYC), summing to 50 min.", "Our DFT code, PBEsol+U single point, 4 runs (12 atoms, 18 k-points, spin-polarised): 8 to 12 s each on 4 vCPUs (AMD EPYC), summing to 41 s.", "Our DFT code, PBEsol+U search for the lowest filling of the orbitals (12 atoms, 18 k-points, spin-polarised, light settings): 31 s on 4 vCPUs (AMD EPYC).", "Our DFT code, PBEsol+U single point, 2 runs (12 atoms, 18 k-points, spin-polarised): 12 s each on 4 vCPUs (AMD EPYC)."]}}